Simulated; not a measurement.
{"formula": "ZrTaAs", "space_group": "Pnma", "property": "electric field gradients and quadrupole couplings", "method": {"name": "r²SCAN", "program": "dft", "known_error": "In our tests on 74 crystals, 83 quadrupole couplings of various elements lay typically 10% from the measured ones, and within 25% four times in five, though small ones can be far off."}, "notes": ["The gradients are for atoms at rest. Vzz is the tensor's principal value of largest size. A coupling is the size of eQVzz/h, for the isotope's tabulated quadrupole moment Q (Stone, IAEA, INDC(NDS)-0833, 2021).", "Spin–orbit coupling is left out, which can move the gradients at and beside Ta. In our tests it moved some heavy elements' by next to nothing, and Bi's in Bi₂Se₃ by over half."], "caution": "Some of these results are doubtful; see the notes after them.", "values": {"sites": {"Zr": {"Vzz_1e21_V_per_m2": 2.51, "asymmetry": 0.89, "isotope": "91Zr", "quadrupole_coupling_size_MHz": 10.7, "highest_NQR_line_MHz": 2.88}, "Ta": {"Vzz_1e21_V_per_m2": -14.9, "asymmetry": 0.52, "isotope": "181Ta", "quadrupole_coupling_size_MHz": 1143, "highest_NQR_line_MHz": 238}, "As": {"Vzz_1e21_V_per_m2": 4.19, "asymmetry": 0.72, "Vzz_axis": "at 89° to its shortest bond (to Ta)", "isotope": "75As", "quadrupole_coupling_size_MHz": 31.5, "highest_NQR_line_MHz": 17.1}}}, "structure": {"cell": {"a": 7.041, "b": 3.631, "c": 8.513}, "sites": [["Zr", "4c", 0.0412, 0.25, 0.1677], ["Ta", "4c", 0.1351, 0.25, 0.5594], ["As", "4c", 0.2553, 0.25, 0.8569]], "relaxed_in": "r²SCAN", "starting_structure": "a calculated one from the Open Quantum Materials Database"}, "ground_state": {"method": "r²SCAN", "program": "dft", "energy_above_hull_meV_per_atom": 0, "magnetic_order": "none"}, "notes_on_the_results": {"notes": ["By Löwdin's projections, As's p orbital along the axis of Vzz holds 1.24 electrons, and the two across it 1.26 each on average. These counts move charge from anions to cations, so they compare only between sites with like neighbours, and to about 0.03 electron. In our tests an imbalance of under 0.2 electron followed the gradient poorly.", "At Zr and Ta, a coarser mesh of k-points may change the gradient by up to a quarter, or by 0.04 × 10²¹ V/m² where it is small.", "Where the asymmetry is near 1, Vzz's sign and axis say little."]}, "run_times": {"this_property": ["r²SCAN single point with electric field gradients (12 atoms, 900 k-points): 17 s on 16 vCPUs (AMD EPYC).", "r²SCAN single point with electric field gradients (12 atoms, 400 k-points): 29 s on 4 vCPUs (AMD EPYC).", "r²SCAN single point (12 atoms, 400 k-points): 42 s on 4 vCPUs (AMD EPYC).", "Together these used 9.3 vCPU-minutes."]}}